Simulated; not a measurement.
{"formula": "La2Cu5Ge3", "space_group": "Ibam", "property": "electric field gradients and quadrupole couplings", "method": {"name": "r²SCAN", "program": "dft", "known_error": "In our tests on 74 crystals, 83 quadrupole couplings of various elements lay typically 10% from the measured ones, and within 25% four times in five, though small ones can be far off."}, "notes": ["The gradients are for atoms at rest. Vzz is the tensor's principal value of largest size. A coupling is the size of eQVzz/h, for the isotope's tabulated quadrupole moment Q (Stone, IAEA, INDC(NDS)-0833, 2021). A site's number counts its element's sites in the structure's order."], "caution": "Some of these results are doubtful; see the notes after them.", "structure": {"cell": {"a": 9.883, "b": 11.932, "c": 6.049}, "sites": [["La", "8j", 0.2502, 0.3755, 0], ["Cu", "4a", 0, 0, 0.25], ["Cu", "8g", 0, 0.245, 0.25], ["Cu", "8j", 0.1235, 0.6235, 0], ["Ge", "4b", 0.5, 0, 0.25], ["Ge", "8j", 0.1319, 0.1272, 0]], "relaxed_in": "r²SCAN", "starting_structure": "a calculated one from the Alexandria database"}, "values": {"sites": {"La": {"Vzz_1e21_V_per_m2": 4.27, "asymmetry": 0.38, "isotope": "139La", "quadrupole_coupling_size_MHz": 21.3, "highest_NQR_line_MHz": 4.49}, "Cu1": {"Vzz_1e21_V_per_m2": 0.38, "asymmetry": 0.39, "Vzz_axis": "along c", "isotope": "63Cu", "quadrupole_coupling_size_MHz": 2.0, "highest_NQR_line_MHz": 1.02}, "Cu2": {"Vzz_1e21_V_per_m2": 1.67, "asymmetry": 0.85, "Vzz_axis": "at 79° to its shortest bond (to Ge)", "isotope": "63Cu", "quadrupole_coupling_size_MHz": 8.87, "highest_NQR_line_MHz": 4.94}, "Cu3": {"Vzz_1e21_V_per_m2": 0.4, "asymmetry": 0.93, "Vzz_axis": "at 71° to its shortest bond (to Ge)", "isotope": "63Cu", "quadrupole_coupling_size_MHz": 2.11, "highest_NQR_line_MHz": 1.2}, "Ge1": {"Vzz_1e21_V_per_m2": -12.3, "asymmetry": 0.55, "isotope": "73Ge", "quadrupole_coupling_size_MHz": 58.2, "highest_NQR_line_MHz": 9.46}, "Ge2": {"Vzz_1e21_V_per_m2": 3.39, "asymmetry": 0.75, "isotope": "73Ge", "quadrupole_coupling_size_MHz": 16.1, "highest_NQR_line_MHz": 2.55}}}, "ground_state": {"method": "r²SCAN", "program": "dft", "energy_above_hull_meV_per_atom": 51, "magnetic_order": "none"}, "notes_on_the_results": {"notes": ["At Cu1, a coarser mesh of k-points changes the gradient by 10%.", "At Cu3, a coarser mesh of k-points changes the gradient by 12%.", "By Löwdin's projections, Cu1's d orbitals hold 9.70 electrons, and dxy + dx²−y² − (dxz + dyz)/2 − dz² is −0.01, with z along the axis of Vzz; Cu2's d orbitals hold 9.73 electrons, and dxy + dx²−y² − (dxz + dyz)/2 − dz² is −0.01, with z along the axis of Vzz; Cu3's d orbitals hold 9.70 electrons, and dxy + dx²−y² − (dxz + dyz)/2 − dz² is +0.02, with z along the axis of Vzz. These counts move charge from anions to cations, so they compare only between sites with like neighbours, and to about 0.03 electron. A positive imbalance makes Vzz more positive, but uneven p orbitals, which aren't counted, often outweigh it.", "At La, Ge1 and Ge2, a coarser mesh of k-points may change the gradient by up to a quarter, or by 0.04 × 10²¹ V/m² where it is small.", "Where the asymmetry is near 1, Vzz's sign and axis say little."]}, "run_times": {"this_property": ["r²SCAN single point with electric field gradients, 2 runs (20 atoms): 38 s (288 k-points) and 65 s (576 k-points) on 16 vCPUs (Intel Xeon).", "r²SCAN single point (20 atoms, 288 k-points): 46 s on 16 vCPUs (Intel Xeon).", "Together these used 40 vCPU-minutes."]}}